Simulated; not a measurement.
{"formula": "YAlTeO6", "space_group": "P-31c", "property": "point defect", "of": {"defect": "Te vacancy"}, "method": {"name": "DD-RSH-CAM supercell at one k-point, with the atoms held where r²SCAN left them after a search in PBEsol, and corrected for its size", "program": "VASP 6.6.1, with our DFT code for the band gap and the permittivities, and pydefect 0.10.1 for the correction"}, "notes": ["Charges from +4 to −6 were calculated, in a supercell of 72 atoms whose images lie 9.8 Å apart. There, at one mean-value k-point, away from Γ, VASP relaxed 91 defect structures with PBEsol, and then, with r²SCAN, the best at each charge that the defect held. A relaxation stops, often at its first step in the second functional, once it is predicted to gain under 4 meV more in the first or 8 meV in the second, and that gain is counted. One that runs out of steps may have up to 50 meV left. The size correction (after Kumagai and Oba) uses a static permittivity of 11.0 to 12.0 by axis.", "Only the nearest neighbours are listed, so longer bonds may be left out.", "The remaining notes are on the crystal's structure and ground state.", "The gap in r²SCAN is typically 20 to 30% too narrow, by our tests."], "caution": "Some of these results are doubtful; see the notes after them.", "structure": {"cell": {"a": 5.017, "c": 9.79}, "sites": [["Y", "2b", 0, 0, 0], ["Al", "2c", "1/3", "2/3", 0.25], ["Te", "2d", "2/3", "1/3", 0.25], ["O", "12i", 0.002, 0.3666, 0.1421]], "relaxed_in": "r²SCAN", "starting_structure": "a calculated one from the Alexandria database"}, "values": {"host_band_gap_eV": 7.52, "stable_charges": null, "transition_levels": [{"charges": "+4/+3", "above_valence_band_eV": null, "below_conduction_band_eV": null}, {"charges": "+3/0", "above_valence_band_eV": null, "below_conduction_band_eV": null}, {"charges": "0/-2", "above_valence_band_eV": 4.12, "below_conduction_band_eV": 3.39}, {"charges": "-2/-5", "above_valence_band_eV": 5.02, "below_conduction_band_eV": 2.5}, {"charges": "-5/-6", "above_valence_band_eV": 5.78, "below_conduction_band_eV": 1.74}]}, "ground_state": {"method": "r²SCAN", "program": "our DFT code", "energy_above_hull_meV_per_atom": 0, "magnetic_order": "none"}, "notes_on_the_results": {"notes": ["VASP then ran DD-RSH-CAM on twelve of the defect's structures and on the perfect cell, with the atoms held. Those are the states that were stable in r²SCAN or might become so, and the hybrid hasn't tested any other charge. The valence-band top is the perfect cell's highest level, moved by r²SCAN's step from its k-point to the true top, and the gap of 7.5 eV is DD-RSH-CAM's by our DFT code. These values leave out spin–orbit coupling, which hardly changes the ground state's gap. DD-RSH-CAM's share of exact exchange falls from 100% at short range to 29% at long range, which is the inverse of the crystal's electronic permittivity, and is half way between at 0.3 Å.", "The study in r²SCAN has these doubts. At a charge of +3, but for the move of the valence-band top to HSE06's, holes are bound hardly more deeply than in the perfect crystal, if at all, and may lie on the host. So that charge isn't counted. The closed shell at a charge of +2 came out unstable beside a stable open one, from whose structure it wasn't started. So a lower form or spin of it may have been missed, and its energy and levels aren't settled. With the Fermi level at the conduction-band bottom, Al on Te's site and a distant vacancy of Al together cost 6.4 eV less, so there this vacancy may turn into such a pair. Whether a charge more positive than +2 is stable isn't known, since that turns on an energy that this method can't give. The hybrid ran only on its structures, so a level beside a charge of +3 and +2 isn't settled here either.", "As the Fermi level rises through the gap, the defect's charge seems to go from +4 to +3, then 0, then −2, then −5, then −6. (+4/+3) isn't settled, and came out 0.50 eV above the valence-band top and 7.02 eV below the conduction-band bottom. (+3/0) isn't settled, and came out 3.10 eV above the valence-band top and 4.41 eV below the conduction-band bottom. It takes more than one electron at once (negative U), and there the charge +2 lies 1.69 eV higher and +1 lies 0.15 eV higher. (0/−2) lies 4.12 eV above the valence-band top and 3.39 eV below the conduction-band bottom. It takes more than one electron at once, but there the charge −1 lies 0.07 eV higher, so near that a negative U isn't shown. (−2/−5) lies 5.02 eV above the valence-band top and 2.50 eV below the conduction-band bottom. It takes more than one electron at once (negative U), and there the charge −3 lies 0.26 eV higher and −4 lies 0.38 eV higher. (−5/−6) lies 5.78 eV above the valence-band top and 1.74 eV below the conduction-band bottom.", "Counting from the valence-band top, the study from r²SCAN's energies, in HSE06's gap of 5.6 eV, has (+4/+3) at 0.26 eV; (+3/+1) at 1.75 eV; (+1/0) at 2.30 eV; (0/−1) at 2.42 eV; (−1/−2) at 3.03 eV; (−2/−4) at 3.37 eV; (−4/−5) at 3.73 eV; (−5/−6) at 5.10 eV. That puts (+4/+3) 5.37 eV, (+3/+1) 3.88 eV, (+1/0) 3.34 eV, (0/−1) 3.22 eV, (−1/−2) 2.61 eV, (−2/−4) 2.27 eV, (−4/−5) 1.91 eV and (−5/−6) 0.54 eV below HSE06's conduction-band bottom. Not all of that study's levels are settled.", "At a charge of −6, its 6 nearest O (at first 1.92 Å away) move about 0.3 Å outwards. At a charge of −5, with one unpaired electron and 85% of the atoms' spin on one O, its 6 nearest O (at first 1.92 Å away) move about 0.25 Å outwards. At a charge of −2, one O atom nearby moves 1.6 Å, into the empty site, and then has 2 O at 1.44 to 1.49 Å. At a charge of 0, one O atom nearby moves 1.4 Å, and then has 2 O at 1.47 Å, while one other O atom moves 0.8 Å, and 5 atoms have between them formed 3 O–O bonds of 1.46 to 1.49 Å. At a charge of +3, with one unpaired electron and 82% of the atoms' spin on four O, one O atom nearby moves 1.4 Å, and then has 2 O at 1.41 Å, while one other O atom moves 1.4 Å, and 6 atoms have between them formed 4 O–O bonds of 1.39 to 1.43 Å.", "At a charge of +1, DD-RSH-CAM leaves a force of 4.1 eV/Å, net of any in the perfect cell, on an atom of a localised state that misses being stable by 0.15 eV, so that state might gain up to some tenths of an eV by relaxing.", "At a charge of 0, −2 and −4 at least one starting structure didn't settle, or rearranged the whole cell, and is left out. At a charge of −4 or above, the vacancy's holes can bond the anions around it in many ways. So further starting structures brought those anions together, or moved one towards the empty site. The most promising new structures, if any, were also relaxed in r²SCAN, and count where it finds them clearly lower. A still lower one isn't ruled out. At a charge of −6 the correction for the cell's size is 9.0 eV. It takes the charge as a point, and hasn't been tested here at so high a charge, so what rests on that state is less sure than usual.", "In the study in r²SCAN, the last electron at a charge of −6 is bound hardly more deeply, if at all, than one that traps itself in the perfect crystal, which gains 1.05 eV with its self-interaction avoided. So it may belong or pass to the host, and that charge may not be stable. In our tests on nine oxides of Zn, Cd or main-group metals, DD-RSH-CAM's gap was always wider than the measured one, by 0.7 eV on average. So this gap may be too wide, and levels may lie nearer one edge or both than is given."], "on_the_method": {"known_error": "This sort of defect wasn't checked systematically, but donors' levels deeper than 0.1 eV were 0.4 eV from measured ones on average, and anion vacancies' 0.2 eV."}}, "run_times": {"this_property": ["Our DFT code, r²SCAN DFPT permittivity and Born charges with their ground state (18 atoms, 48 k-points, further k-points of its own for the field's response): 13 s on 16 vCPUs (AMD EPYC).", "Our DFT code, RPA@r²SCAN dielectric matrix at one q-point with its ground state (18 atoms, 4 k-points, 890 empty bands, 150 eV screening cutoff): 14 s on 16 vCPUs (AMD EPYC).", "Our DFT code, DD-RSH-CAM single point (18 atoms, 32 k-points): 25 s on 16 vCPUs (Intel Xeon 6975P-C).", "Our DFT code, DD-RSH-CAM's screened stand-in single point with band energies (18 atoms, 32 k-points, bands at 1 k-point): 27 s on 16 vCPUs (AMD EPYC).", "Our DFT code, r²SCAN single point (18 atoms, 48 k-points): 6 s on 4 vCPUs (Intel Xeon 6975P-C).", "Our DFT code, HSE06 single point with band energies (18 atoms, 32 k-points, bands at 1 k-point): 27 s on 16 vCPUs (AMD EPYC).", "Our DFT code, r²SCAN single point with band energies (18 atoms, 108 k-points, bands at 4 k-points): 12 s on 4 vCPUs (Intel Xeon 6975P-C).", "Our DFT code, r²SCAN DFPT Γ-point phonons, permittivity and Born charges with their ground state (18 atoms, 48 k-points, further k-points of its own for the field's response): 51 s on 4 vCPUs (AMD EPYC 9R45).", "pydefect, finite-size charge corrections, 115 runs: 2 to 4 s each on 4 vCPUs, summing to 4.9 min.", "Its runs, timed or not, include those on the perfect crystal, and the semilocal search for the defect's structures."]}}